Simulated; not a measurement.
{"formula": "Ca2Zn2In", "space_group": "C2/m", "property": "orbital make-up of the electronic states", "method": {"name": "r²SCAN, with Löwdin's projections of the states", "program": "our DFT code", "known_error": "In our tests on 61 crystals, our DFT code and VASP agreed within 0.05 eV on a centre and 1 point on a share nine times in ten, but another choice of orbitals often changes a share by 10 to 60% of itself, and typically moves a centre by 0.1 eV, or by 0.3 for an early metal's d and 0.7 for a metal's p."}, "notes": ["Our DFT code projects the states on free atoms' orbitals, made orthogonal by Löwdin's method, and our own script averages over energy, so counts and shares are approximate.", "A shell's centre is the mean energy of the middle 80% of its filled states, over all its element's atoms, and its marks are the means around their 10% and 90% points. Its count includes its share of the bonds, so a formally empty shell has one too.", "In our tests against measurement (in arXiv:1505.05245 and arXiv:2007.11150), r²SCAN put the d states of Zn and Cd 1.6 to 3.2 eV too high.", "Energies are from the Fermi level, and states are counted down to −17 eV. A shell may have gaps between its marks, so its centre is a mean and needn't be a level. Weight in a distant band can pull a mark far out, and the centre too.", "Densities of states are of both spins, and are converged to about 5%, except beside narrow peaks and in dips. Those at the Fermi level are averaged over about 0.1 eV, so beside a steep edge they take in its tail.", "The rest of the states lies in shells that aren't named, such as most elements' outer s, or in no orbital, as between the atoms. Most metals' empty p shells aren't projected on, so their neighbours' counts and shares take in part of that weight.", "The empty d shell of Ca is projected on for the shares, and not for the counts.", "The d shell of Ca is wide enough to take in part of the neighbours' states, so its weight at the Fermi level can be too high.", "These states are calculated without spin–orbit coupling, which would split In 5p."], "structure": {"cell": {"a": 11.401, "b": 4.513, "c": 10.923, "beta": 117.55}, "sites": [["Ca", "4i", 0.0044, 0, 0.3297], ["Ca", "4i", 0.1901, 0, 0.1064], ["Zn", "4i", 0.3738, 0, 0.4423], ["Zn", "4i", 0.4853, 0, 0.1094], ["In", "4i", 0.275, 0, 0.6438]], "relaxed_in": "r²SCAN", "starting_structure": "a calculated one from the Alexandria database"}, "values": {"filled_shells": {"Zn 3d": {"electrons_per_atom": 10.0, "centre_eV": -7.34, "lower_mark_eV": -7.6, "upper_mark_eV": -7.1}, "In 5s": {"electrons_per_atom": 1.6, "centre_eV": -5.45, "lower_mark_eV": -8.0, "upper_mark_eV": -2.0}, "In 5p": {"electrons_per_atom": 3.4, "centre_eV": -2.04, "lower_mark_eV": -5.6, "upper_mark_eV": -0.4}}, "states_at_the_fermi_level_per_eV_per_atom": 0.57, "mean_states_per_eV_per_atom_in_ranges_from_the_fermi_level": {"−1.5 to 0 eV": 0.5, "−0.3 to 0 eV": 0.54, "0 to 0.3 eV": 0.56, "0 to 1.5 eV": 0.55}, "shares_at_the_fermi_level_percent": {"Ca 3d": 42, "In 5p": 24, "In 5s": 1, "Zn 3d": 1, "the rest": 32}, "states_at_the_fermi_level_per_eV_per_atom_of_its_element": {"Ca 3d": 0.6, "Zn 3d": 0.008, "In 5s": 0.032, "In 5p": 0.68}}, "ground_state": {"method": "r²SCAN", "program": "our DFT code", "energy_above_hull_meV_per_atom": 55, "magnetic_order": "none"}, "notes_on_the_results": {"notes": ["Within 1.5 eV of the Fermi level the density of states, per eV and atom and averaged over about 0.1 eV, is highest (0.68) at +1.15 eV. Within 1.5 eV of the Fermi level it is lowest (0.37) at −1.40 eV."]}, "run_times": {"this_property": ["Our DFT code, r²SCAN single point with density of states, 2 runs (10 atoms, 9×9×9 k-mesh, 16×16×16 k-mesh for the density of states): 3.4 to 3.6 min each on 16 vCPUs (Intel Xeon).", "Of these, the runs added for the analysis of the shells (methods run: r²SCAN) used 55 vCPU-minutes.", "Of these, the runs added for the analysis of the Fermi level (methods run: r²SCAN) used 57 vCPU-minutes.", "A calculation may also rest on runs that weren't added for it."]}}